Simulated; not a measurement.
{"formula": "PdCuSn2", "space_group": "P2_1/m", "property": "relaxed structure and formation energy", "method": {"name": "r²SCAN", "program": "dft", "known_error": "On alloys and other crystals with few anions or none in our tests, it missed measured formation enthalpies by 0.05 eV per atom and volumes by 1.5% on average. Its competing phases and elements may have used any of our builds. Put on one zero, their energies agreed within 0.13 meV per atom in nine of ten, but about one magnetic run in fifty ended in another state."}, "notes": ["The values with spin–orbit coupling rest on a further run, with no atom moved. All the others leave it out.", "The hull is built from a list of measured and predicted phases of these elements, in the same method. Most of those were relaxed by a learned potential and then loosely by DFT, which in a few left the potential's cell as it was.", "In our tests the cohesive energies of 22 transition metals missed by 0.4 eV per atom on average, and a compound carries its elements' errors in proportion.", "The states at the Fermi level are averaged over about 0.1 eV.", "A label such as Sn1 counts that element's sites, in the structure's order.", "The formation energy is relative to fcc Pd (ferromagnetic in r²SCAN, unlike the real metal; the moments lower that metal by about 10 meV per Pd atom), fcc Cu and grey Sn.", "r²SCAN puts grey tin, the reference for Sn, about 0.1 eV per atom too far below white tin, the metal (against the real difference in Mehl et al., arXiv:2010.07168). So a metal's formation energy can be about 0.1 eV too high for each Sn atom, as our fit to measured intermetallics also finds, with a wide scatter. That changes its energy above the hull only where elemental Sn is a competing phase."], "values": {"formation_energy_eV_per_atom": -0.179, "energy_above_hull_meV_per_atom": 75, "cohesive_energy_eV_per_atom": 3.81, "band_gap_eV": 0.0, "states_at_fermi_level_per_eV_per_atom": 0.32, "unenhanced_sommerfeld_coefficient_mJ_per_K2_per_mol_of_atoms": 0.76, "density_g_per_cm3": 9.06, "volume_Å3_per_atom": 18.66, "magnetic_order": "none", "formation_energy_with_spin_orbit_eV_per_atom": -0.173, "band_gap_with_spin_orbit_eV": 0.0, "states_at_fermi_level_with_spin_orbit_per_eV_per_atom": 0.32, "dimensions_of_bonding": 3, "is_polar": false, "nearest_neighbours_Å": {"Pd–Cu": 2.64, "Cu–Sn": 2.66, "Pd–Sn": 2.77}, "neighbours": {"Pd": "2 Cu at 2.64 Å and 7 Sn at 2.77 to 2.84 Å", "Cu": "2 Pd at 2.64 Å and 7 Sn at 2.66 to 2.91 Å", "Sn1": "4 Pd (1 at 2.77, 2 at 2.82 and 1 at 2.84 Å), 3 Cu (2 at 2.83 and 1 at 2.91 Å) and 7 Sn at 3.45 to 3.59 Å", "Sn2": "4 Cu (1 at 2.66, 2 at 2.83 and 1 at 2.89 Å) and 3 Pd at 2.81 Å"}, "shortest_distances_of_other_pairs_Å": {"Sn–Sn": 3.44}, "lowest_mixture_of_other_formulas": [{"formula": "PdSn2", "space_group": "Fm-3m", "share_of_atoms": 0.75, "formation_energy_eV_per_atom": -0.338, "structure_is_by_analogy": true}, {"formula": "Cu", "share_of_atoms": 0.25}], "energy_above_that_mixture_meV_per_atom": 75}, "structure": {"cell": {"a": 5.259, "b": 4.15, "c": 7.307, "beta": 110.63}, "sites": [["Pd", "2e", 0.1502, 0.25, 0.2883], ["Cu", "2e", 0.1804, 0.25, 0.7947], ["Sn", "2e", 0.7136, 0.25, 0.4319], ["Sn", "2e", 0.7216, 0.25, 0.9246]], "relaxed_in": "r²SCAN", "before_relaxation": {"source": "a calculated one from the Alexandria database", "space_group": "P2_1/m", "cell": {"a": 5.371, "b": 4.259, "c": 7.145, "beta": 110.11}, "sites": [["Pd", "2e", 0.1513, 0.25, 0.2865], ["Cu", "2e", 0.1762, 0.25, 0.7917], ["Sn", "2e", 0.7102, 0.25, 0.4302], ["Sn", "2e", 0.7153, 0.25, 0.9252]]}}, "notes_on_the_results": {"notes": ["DFT reaches this structure both by itself and after a learned potential has taken the relaxation's first steps. No distortion of lower symmetry was looked for, except any that an order of spins or orbitals brings, so the crystal may be unstable against one.", "Another structure of this formula, one built by analogy with a form of PdAuSn₂, in space group P-3m1, lies 67 meV per atom below the crystal. That structure has a formation energy of −0.246 eV per atom and 19.4 Å³ per atom, and is listed with 4 atoms in its primitive cell. On its own mesh of k-points, that structure's gap is zero in r²SCAN.", "The PdSn₂ in the mixture lies 7 meV per atom below a measured form, which is in space group I4_1/acd (COD 1536200).", "No lower state came from starting with parallel spins."]}, "run_times": {"relaxation_and_ground_state": ["The learned potential PET-MAD, first guess at the structure, which DFT may not use (8 atoms): 14 s on 4 vCPUs (Intel Xeon).", "r²SCAN single point, 5 runs (8 atoms): from 10 s (240 k-points, light settings) to 25 s (72 k-points, spin-polarised) on 4 vCPUs, summing to 87 s.", "r²SCAN single point (8 atoms, 600 k-points): 7 s on 16 vCPUs (AMD EPYC).", "r²SCAN relaxation, 2 runs (8 atoms): 9 s (240 k-points, 7 steps) and 17 s (600 k-points, 5 steps) on 16 vCPUs (AMD EPYC).", "r²SCAN relaxation (8 atoms, 96 k-points, 5 steps): 29 s on 4 vCPUs (Intel Xeon).", "r²SCAN single point with band energies (8 atoms, 288 k-points, bands at 416 k-points): 12 s on 16 vCPUs (AMD EPYC).", "r²SCAN single point with density of states (8 atoms, 150 k-points, 1,200-point k-mesh for the density of states): 11 s on 16 vCPUs (AMD EPYC).", "r²SCAN+SOC single point with density of states (8 atoms, 150 k-points, 1,200-point k-mesh for the density of states): 72 s on 16 vCPUs (AMD EPYC).", "Together these used 43 vCPU-minutes."]}}